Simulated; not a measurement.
{"formula": "ZnIn4Ga5", "space_group": "C2", "property": "relaxed structure and formation energy", "method": {"name": "r²SCAN", "program": "dft", "known_error": "On alloys and other crystals with few anions or none in our tests, it missed measured formation enthalpies by 0.05 eV per atom and volumes by 1.5% on average. Its competing phases and elements may have used any of our builds. Put on one zero, their energies agreed within 0.13 meV per atom in nine of ten, but about one magnetic run in fifty ended in another state."}, "notes": ["DFT took every step of the relaxation. No distortion of lower symmetry was looked for, except any that an order of spins or orbitals brings, so the crystal may be unstable against one.", "The hull is built from a list of measured and predicted phases of these elements, in the same method. Most of those were relaxed by a learned potential and then loosely by DFT, which in a few left the potential's cell as it was.", "The states at the Fermi level are averaged over about 0.1 eV.", "A label such as In1 counts that element's sites, in the structure's order.", "The formation energy is relative to hcp Zn, tetragonal In and α-Ga.", "Our list of phases has no other structure of this formula, so none was compared."], "values": {"formation_energy_eV_per_atom": 0.058, "energy_above_hull_meV_per_atom": 61, "cohesive_energy_eV_per_atom": 2.47, "band_gap_eV": 0.0, "states_at_fermi_level_per_eV_per_atom": 0.42, "unenhanced_sommerfeld_coefficient_mJ_per_K2_per_mol_of_atoms": 0.98, "density_g_per_cm3": 6.84, "volume_Å3_per_atom": 21.21, "magnetic_order": "none", "dimensions_of_bonding": 3, "is_polar": true, "nearest_neighbours_Å": {"Ga–Ga": 2.68, "Zn–Ga": 2.68, "In–Ga": 2.89}, "neighbours": {"Zn": "6 Ga at 2.68 to 3.03 Å and 4 In (2 at 2.95 and 2 at 3.05 Å)", "In1": "6 Ga at 2.90 to 2.97 Å, 1 Zn at 2.95 Å and 1 In at 3.42 Å", "In2": "6 Ga at 2.89 to 3.06 Å and 1 Zn at 3.05 Å", "Ga1": "4 Ga (2 at 2.68 and 2 at 2.75 Å), 2 Zn at 2.69 and 3.03 Å and 4 In (2 at 2.97 and 2 at 3.06 Å)", "Ga2": "2 Ga at 2.75 and 2.86 Å, 1 Zn at 2.76 Å and 5 In at 2.90 to 2.99 Å", "Ga3": "1 Zn at 2.68 Å, 2 Ga at 2.68 and 2.86 Å and 5 In at 2.89 to 3.01 Å"}, "lowest_mixture_of_other_formulas": [{"formula": "Ga", "share_of_atoms": 0.5}, {"formula": "ZnIn2", "space_group": "Fm-3m", "share_of_atoms": 0.3, "formation_energy_eV_per_atom": -0.011, "structure_is_from": "Alexandria"}, {"formula": "In", "share_of_atoms": 0.2}], "energy_above_that_mixture_meV_per_atom": 61}, "structure": {"cell": {"a": 11.818, "b": 5.718, "c": 8.434, "beta": 131.91}, "sites": [["Zn", "2a", 0, 0, 0], ["In", "4c", 0.0594, 0.2301, 0.3625], ["In", "4c", 0.1931, 0.7319, 0.7725], ["Ga", "2a", 0, 0.4696, 0], ["Ga", "4c", 0.1039, 0.7345, 0.3474], ["Ga", "4c", 0.2455, 0.7351, 0.1745]], "relaxed_in": "r²SCAN", "before_relaxation": {"source": "a calculated one from the Alexandria database", "space_group": "P1", "cell": {"a": 6.037, "b": 6.547, "c": 6.62, "alpha": 83.51, "beta": 65.66, "gamma": 68.77}, "sites": [["Zn", "1a", 0, 0, 0], ["In", "1a", 0.199, 0.3824, 0.7379], ["In", "1a", 0.2138, 0.6461, 0.2518], ["In", "1a", 0.4944, 0.7557, 0.6201], ["In", "1a", 0.922, 0.2688, 0.3801], ["Ga", "1a", 0.42, 0.0306, 0.9949], ["Ga", "1a", 0.5203, 0.134, 0.3215], ["Ga", "1a", 0.6566, 0.3542, 0.8879], ["Ga", "1a", 0.7624, 0.673, 0.1125], ["Ga", "1a", 0.9101, 0.8879, 0.6767]]}}, "notes_on_the_results": {"notes": ["The crystal's relaxation began in space group P1 with 10 atoms in the primitive cell, and ended within 0.03 Å of the higher symmetry of space group C2.", "No moments survive from a start with parallel spins."]}, "run_times": {"relaxation_and_ground_state": ["The learned potential PET-MAD, first guess at the structure, which DFT may not use (10 atoms): 20 s on 4 vCPUs (AMD EPYC).", "r²SCAN single point, 2 runs (10 atoms, 48 k-points, spin-polarised): 26 to 35 s each on 4 vCPUs (AMD EPYC).", "r²SCAN single point, 4 runs (10 atoms, 180 k-points, light settings): from 9 s to 18 s (spin-polarised) on 16 vCPUs (AMD EPYC), summing to 55 s.", "r²SCAN relaxation, 7 runs (10 atoms): from 17 s (80 k-points, 7 steps) to 2.0 min (504 k-points, 12 steps) on 16 vCPUs (AMD EPYC), summing to 7.8 min.", "r²SCAN single point with band energies (10 atoms, 252 k-points, bands at 604 k-points): 37 s on 16 vCPUs (AMD EPYC).", "Together these used 2.6 vCPU-hours."]}}